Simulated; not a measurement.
{"formula": "GaS", "space_group": "P-6m2", "property": "self-trapping of a carrier as a small polaron", "of": {"carrier": "electron"}, "method": {"name": "r²SCAN+rVV10 supercell at one k-point, searched from several distortions in PBEsol, with the carrier's self-interaction avoided by taking its energy from an orbital of the distorted, neutral cell and its forces from a run with a twentieth of it, and corrected for the cell's size", "program": "VASP 6.6.1, with our DFT code for the permittivities, and pydefect 0.10.1 for the correction", "known_error": "In 34 cases in oxides and halides, of which only three were free holes, it agreed with measurement on whether a carrier traps itself."}, "notes": ["A starting distortion around a single atom was calculated for Ga, and for no other element.", "The remaining notes are on the crystal's structure and ground state.", "The gap in r²SCAN+rVV10 is typically 20 to 30% too narrow, by our tests."], "structure": {"cell": {"a": 3.58, "c": 15.522}, "sites": [["Ga", "2g", 0, 0, 0.0785], ["Ga", "2h", "1/3", "2/3", 0.4215], ["S", "2g", 0, 0, 0.3525], ["S", "2i", "2/3", "1/3", 0.1475]], "relaxed_in": "r²SCAN+rVV10", "starting_structure": "a calculated one from the Alexandria database"}, "values": {"trapping_energy_eV": 0.0}, "ground_state": {"method": "r²SCAN+rVV10", "program": "our DFT code", "energy_above_hull_meV_per_atom": 0, "magnetic_order": "none"}, "notes_on_the_results": {"notes": ["The supercell has 56 atoms, and its images lie 9.5 Å apart. In that cell, at one mean-value k-point, away from Γ, VASP relaxed three starting distortions with PBEsol, in which none bound the electron, and then the likeliest of them with r²SCAN+rVV10. In r²SCAN+rVV10, at that k-point, the undistorted cell's lowest empty orbital is 65% on Ga and 35% on S, counting only what lies within spheres about the atoms, which would miss much of it if it is s-like.", "No self-trapped electron was found. Held on and around one Ga (one with 1 Ga and 3 S neighbours), it costs 0.19 eV more than a free electron at the conduction-band bottom, and is on the verge of spreading out. So the trapping energy is given as 0. A large polaron, wider than the cell, isn't ruled out."]}, "run_times": {"this_property": ["Our DFT code, r²SCAN single point, 2 runs (8 atoms): 7 s (98 k-points) and 10 s (363 k-points) on 4 vCPUs (AMD EPYC).", "Our DFT code, r²SCAN single point with band energies, 2 runs (8 atoms, 98 k-points): 8 s (bands at 12 k-points) and 11 s (bands at 53 k-points) on 4 vCPUs (AMD EPYC).", "Our DFT code, r²SCAN DFPT Γ-point phonons, permittivity and Born charges with their ground state (8 atoms, 128 k-points, further k-points of its own for the field's response): 27 s on 16 vCPUs (AMD EPYC).", "pydefect, finite-size charge corrections: 4 s on 4 vCPUs (Intel Xeon)."]}}